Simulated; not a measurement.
{"formula": "SbF5", "space_group": "C2/c", "property": "Seebeck coefficient against doping and temperature", "of": {"carriers": "electrons"}, "method": {"name": "Boltzmann equation at a constant relaxation time, on HSE06's bands with spin–orbit coupling, as our own script fitted them to its levels and r²SCAN's", "program": "The DFT code and BoltzTraP2 26.3.1", "known_error": "In our only tests with gaps over 1 eV in r²SCAN, on three oxides and TiCoSb, whose gaps reach 2.2 eV, it fell short of all 14 measured coefficients, typically by a third."}, "notes": ["BoltzTraP2 interpolated the bands from 124 k-points that symmetry leaves distinct, and misses further points near the edges by about 1 meV.", "Each mass is that of one parabolic band with as many electrons and the same conductivity or Seebeck coefficient.", "The values without an axis are for grains of all orientations side by side. In so low a symmetry the axes are the conductivity's principal ones, which are found anew at each doping and temperature.", "While one sign of carrier conducts, the coefficient depends on how the relaxation time changes with energy, and not on its length. The second set of values has scattering in proportion to the density of states, which in doped crystals missed measurements by more, nearly always falling short, and sometimes had the wrong sign.", "The highest power factor is sought among the dopings of 10¹⁷ to 10²¹ per cm³ that give the coefficient the carriers' own sign, and leave the Fermi level within 0.5 eV of the gap.", "Doping only moves the Fermi level in the static crystal's bands, which is crude at 10²¹ per cm³. Phonon drag and polarons are left out, and whether the crystal can be so doped or so heated isn't calculated.", "The remaining notes are on the crystal's structure and ground state.", "The gap of a halide in r²SCAN+rVV10 is typically 25 to 35% too narrow, by our tests."], "caution": "The crystal's structure or ground state is in some doubt; see the notes after the results.", "structure": {"cell": {"a": 9.496, "b": 4.891, "c": 7.557, "beta": 113.87}, "sites": [["Sb", "4a", 0, 0, 0], ["F", "4e", 0, 0.1543, 0.25], ["F", "8f", 0.0925, 0.314, 0.959], ["F", "8f", 0.1924, 0.1523, 0.6382]], "relaxed_in": "r²SCAN+rVV10", "starting_structure": "a calculated one from the Alexandria database"}, "values": {"net_doping_per_cm3": [1e+18, 1e+19, 1e+20, 1e+21], "seebeck_coefficient_microvolt_per_K": {"300 K": [-468, -274, -106, -28], "600 K": [-560, -363, -177, -55], "900 K": [-614, -416, -225, -79]}, "seebeck_coefficient_with_scattering_by_density_of_states_microvolt_per_K": {"300 K": [-416, -226, -74, -12], "600 K": [-508, -312, -132, -24], "900 K": [-560, -363, -174, -37]}, "seebeck_coefficient_by_axis_microvolt_per_K": {"best conducting": {"300 K": [-470, -276, -108, -32], "600 K": [-563, -366, -180, -62], "900 K": [-620, -422, -232, -90]}, "second": {"300 K": [-467, -273, -105, -25], "600 K": [-558, -360, -174, -49], "900 K": [-610, -412, -221, -71]}, "third": {"300 K": [-468, -273, -106, -25], "600 K": [-558, -361, -175, -49], "900 K": [-610, -413, -221, -71]}}, "conductivity_over_relaxation_time_1e18_per_ohm_m_s": {"300 K": [0.033, 0.33, 3.2, 27], "600 K": [0.032, 0.32, 3.1, 26], "900 K": [0.031, 0.31, 3.0, 26]}, "conductivity_over_relaxation_time_by_axis_1e18_per_ohm_m_s": {"best conducting": {"300 K": [0.038, 0.38, 3.8, 34], "600 K": [0.037, 0.37, 3.7, 34], "900 K": [0.036, 0.36, 3.6, 34]}, "second": {"300 K": [0.032, 0.32, 3.0, 24], "600 K": [0.03, 0.3, 2.9, 23], "900 K": [0.028, 0.28, 2.8, 22]}, "third": {"300 K": [0.031, 0.3, 2.9, 23], "600 K": [0.029, 0.29, 2.8, 22], "900 K": [0.028, 0.27, 2.7, 22]}}, "fermi_level_above_the_conduction_band_bottom_eV": {"300 K": [-0.08, -0.01, 0.09, 0.39], "600 K": [-0.21, -0.08, 0.06, 0.38], "900 K": [-0.36, -0.18, 0.02, 0.37]}, "conductivity_mass_in_electron_masses": {"300 K": [0.84, 0.84, 0.87, 1.1], "600 K": [0.88, 0.88, 0.9, 1.1], "900 K": [0.92, 0.92, 0.93, 1.1]}, "seebeck_mass_in_electron_masses": {"300 K": [0.82, 0.83, 0.84, 0.92], "600 K": [0.84, 0.84, 0.84, 0.92], "900 K": [0.85, 0.85, 0.86, 0.91]}, "highest_power_factor_over_relaxation_time_1e10_W_per_m_K2_s": {"300 K": 3.8, "600 K": 10, "900 K": 18}, "doping_at_that_power_factor_per_cm3": {"300 K": 7e+19, "600 K": 2e+20, "900 K": 4e+20}, "seebeck_coefficient_at_that_power_factor_microvolt_per_K": {"300 K": -130, "600 K": -137, "900 K": -134}, "gap_of_these_bands_eV": 6.31}, "ground_state": {"method": "r²SCAN+rVV10", "program": "dft", "energy_above_hull_meV_per_atom": 0, "magnetic_order": "none"}, "notes_on_the_results": {"notes": ["The bands are r²SCAN's, corrected by a fit to HSE06's own levels at 43 k-points. Near the edges the fit misses a point that is left out of it by about 4 meV, on average.", "The bands have a gap of 6.31 eV, against a gap of 4.82 eV in r²SCAN with spin–orbit coupling.", "Within 0.3 eV of their bottom, the conduction bands have minima at Γ (one valley).", "The remaining notes are on the crystal's structure and ground state.", "The crystal's relaxation moved far from the starting structure."]}, "run_times": {"this_property": ["r²SCAN single point, 2 runs (12 atoms): 6 s (60 k-points) and 12 s (240 k-points) on 4 vCPUs (AMD EPYC).", "r²SCAN single point with band energies (12 atoms, 60 k-points, bands at 134 k-points): 7 s on 16 vCPUs (AMD EPYC).", "r²SCAN single point with band energies (12 atoms, 60 k-points, bands at 30 k-points): 8 s on 4 vCPUs (AMD EPYC).", "r²SCAN+SOC single point with band energies, 5 runs (12 atoms, 60 k-points): from 7 s (bands at 4 k-points) to 18 s (bands at 86 k-points) on 16 vCPUs (AMD EPYC), summing to 57 s.", "Gaussian-process model of a hybrid's correction to the bands, 3 runs: 1 to 2 s each on 4 vCPUs (AMD EPYC), summing to 5 s.", "HSE06+SOC single point with band energies, 2 runs (12 atoms, 30 k-points, light settings): 43 s (bands at 13 k-points) and 46 s (bands at 18 k-points) on 16 vCPUs (AMD EPYC).", "BoltzTraP2, band interpolation and Boltzmann transport (12 atoms, 17 bands, 124 irreducible k-points): 8 s on 4 vCPUs (AMD EPYC).", "BoltzTraP2, band interpolation and search for valleys (12 atoms, 17 bands, 124 irreducible k-points): 3 s on 4 vCPUs (AMD EPYC).", "Together these used 44 vCPU-minutes."]}}